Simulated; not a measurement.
{"material": "amorphous Al₀.₇Nd₀.₃O₁.₅ on monolayer WS₂", "family": "amorphous insulators on monolayer channels", "design": {"channel": "WS2", "host": "Al", "guest": "Nd", "share": 0.3, "nitrogen": 0}, "what": "one cell of amorphous Al₀.₇Nd₀.₃O₁.₅", "formula": "Al32Nd14O69", "method": "Quenched from the melt with the learned potential PET-MAD, which also gave the vibrations, and relaxed with its cell in r²SCAN (our DFT code). The gap with vibrations is from one snapshot, so its difference from the gap at rest is noisy. A gap is at Γ. It passes over one filled level for every 20 anions, and up to as many empty ones that are spread over fewer than ten atoms. Our DFT code is version 0.2.0, and VASP is version 6.6.1, in our patched build r10. PET-MAD gives forces in two ways, as the gradient of its energy and by a quicker direct prediction, which needn't agree with it. This cell was quenched with the gradient, and the glasses in the method's own check against measurements with the direct forces. The optical permittivity is from r²SCAN in VASP.", "check_against_measurements": {"summary": "This method failed its check, against 20 barriers for holes by photoemission on MoS₂ and WS₂ of one or more layers. A change of insulator was 1.31 eV off (root mean square), where 0.5 was allowed and predicting no change gives 1.28. The values were 1.0 eV off, and the worst, one each of TiO₂ and ZnO, 2.5 eV. Three changes of channel on silica were 0.95 eV off, against 0.57. Six conduction edges by internal photoemission were from 0.4 eV too low to 1.4 eV too high. These figures are from before hydrogen was tethered to the anions in the melt. The channel's gap, which the barrier for electrons subtracts, is unchecked, as are the density, the permittivity and the bonds.", "properties": {}}, "known_limit": "Where our DFT code holds a lanthanide's 4f shell in the core, it uses pslibrary's PAW files with an added f projector. That projector was set by agreement with VASP, so a repeat in VASP isn't wholly independent.", "caveats": ["The learned potential treated Nd as La. DFT has Nd with its 4f shell in the core, so the edges leave out any 4f levels.", "By our own rule, a cell is partly crystallised if its cations' strongest Bragg peak is over half a perfect crystal's. Glassy ones have 0.15 to 0.4 of it, and some lie between.", "The hybrid's gaps of these glasses can miss those of real films by about 2 eV either way. Silica's is 9.9 eV against a measured 8.9 (Afanas'ev and Stesmans, 2000)."], "quench_ps": 14.1, "partly_crystallised": false, "density_g_cm3": 4.365, "optical_permittivity_zz": 3.132, "gap_ev": {"r2scan": 4.258, "hse06": 5.281, "dielectric_dependent_pbe0": 6.679, "dielectric_dependent_pbe0_with_vibrations": 6.546}, "cations": {"Al": {"anions_around": 4.156, "median_bond_angstrom": 1.77}, "Nd": {"anions_around": 7.214, "median_bond_angstrom": 2.466}}, "largest_force_left_ev_angstrom": 0.052, "structure_from_learned_potential": {"lattice_angstrom": [[11.633, 0.0, 0.0], [0.0, 11.633, 0.0], [0.0, 0.0, 11.633]], "sites_fractional": [["O", 0.3569, 0.6968, 0.8515], ["Al", 0.3837, 0.3754, 0.9223], ["O", 0.6982, 0.4406, 0.7365], ["O", 0.6474, 0.446, 0.9775], ["Al", 0.6158, 0.5701, 0.3361], ["O", 0.2367, 0.1183, 0.6129], ["Nd", 0.6614, 0.0675, 0.4441], ["Nd", 0.7584, 0.7975, 0.8148], ["Al", 0.2386, 0.9918, 0.6966], ["O", 0.1563, 0.3823, 0.624], ["O", 0.4503, 0.7026, 0.6397], ["Al", 0.539, 0.4703, 0.0857], ["O", 0.5853, 0.05, 0.2516], ["Nd", 0.4519, 0.9681, 0.9879], ["O", 0.2097, 0.2191, 0.0172], ["Nd", 0.282, 0.3138, 0.1993], ["Al", 0.3263, 0.7762, 0.5903], ["Al", 0.2946, 0.6957, 0.3064], ["O", 0.3411, 0.7156, 0.4508], ["Nd", 0.2879, 0.6734, 0.0279], ["O", 0.362, 0.0791, 0.1503], ["O", 0.35, 0.0741, 0.3805], ["O", 0.9235, 0.3578, 0.8014], ["O", 0.7435, 0.5078, 0.39], ["O", 0.9034, 0.7824, 0.2315], ["Nd", 0.9339, 0.1522, 0.829], ["O", 0.5666, 0.0902, 0.7788], ["O", 0.3929, 0.7642, 0.2166], ["Al", 0.413, 0.3993, 0.4579], ["O", 0.001, 0.9278, 0.3632], ["O", 0.0076, 0.1723, 0.6249], ["Al", 0.0159, 0.7473, 0.3362], ["O", 0.8179, 0.0383, 0.2153], ["O", 0.494, 0.0936, 0.5755], ["O", 0.6447, 0.04, 0.0101], ["O", 0.0916, 0.3946, 0.1756], ["O", 0.3775, 0.2794, 0.5486], ["Al", 0.5198, 0.9744, 0.677], ["Nd", 0.2092, 0.9685, 0.2473], ["O", 0.9797, 0.7304, 0.4839], ["O", 0.9169, 0.5229, 0.6113], ["Al", 0.5235, 0.7242, 0.1488], ["Al", 0.1033, 0.5436, 0.191], ["O", 0.8067, 0.3198, 0.5743], ["Al", 0.0969, 0.7604, 0.7435], ["Al", 0.4477, 0.1093, 0.2666], ["Nd", 0.9203, 0.2657, 0.2247], ["O", 0.2726, 0.3855, 0.3799], ["O", 0.0679, 0.6063, 0.0573], ["O", 0.4736, 0.6013, 0.0716], ["O", 0.3776, 0.244, 0.8472], ["Al", 0.7479, 0.3303, 0.0081], ["O", 0.968, 0.2286, 0.0209], ["O", 0.0599, 0.0293, 0.9698], ["Al", 0.1419, 0.2374, 0.6544], ["Al", 0.9008, 0.6686, 0.5973], ["O", 0.3875, 0.5037, 0.5697], ["O", 0.2532, 0.8877, 0.052], ["O", 0.5918, 0.6845, 0.4496], ["O", 0.9488, 0.7607, 0.7128], ["Al", 0.487, 0.7296, 0.7858], ["Al", 0.6787, 0.7949, 0.5019], ["O", 0.356, 0.918, 0.6377], ["Al", 0.8637, 0.9159, 0.2921], ["Al", 0.6128, 0.5049, 0.8385], ["O", 0.1348, 0.2246, 0.8045], ["O", 0.1016, 0.8015, 0.8963], ["O", 0.7945, 0.0012, 0.8145], ["O", 0.6447, 0.6717, 0.2222], ["Nd", 0.8269, 0.6126, 0.1519], ["O", 0.0972, 0.1329, 0.2075], ["Nd", 0.0539, 0.4058, 0.9444], ["O", 0.9852, 0.3001, 0.4134], ["Al", 0.683, 0.088, 0.8729], ["Al", 0.841, 0.4197, 0.6916], ["O", 0.7441, 0.2255, 0.8968], ["Nd", 0.5287, 0.2837, 0.6859], ["O", 0.729, 0.2683, 0.3535], ["O", 0.0819, 0.6038, 0.8216], ["O", 0.1645, 0.7766, 0.3043], ["Al", 0.622, 0.3027, 0.2509], ["O", 0.5326, 0.8729, 0.7955], ["Al", 0.4599, 0.6218, 0.501], ["Al", 0.0136, 0.6794, 0.9346], ["O", 0.8458, 0.0915, 0.4928], ["Al", 0.164, 0.9299, 0.9406], ["O", 0.472, 0.4482, 0.8203], ["Al", 0.9122, 0.2226, 0.5201], ["O", 0.4723, 0.5253, 0.3744], ["O", 0.2466, 0.5754, 0.2227], ["O", 0.8671, 0.6957, 0.9593], ["O", 0.2569, 0.4575, 0.9277], ["Al", 0.0855, 0.145, 0.06], ["O", 0.7623, 0.8842, 0.405], ["O", 0.6158, 0.4476, 0.2122], ["Al", 0.3604, 0.136, 0.5188], ["O", 0.5487, 0.824, 0.0436], ["O", 0.1122, 0.9154, 0.6931], ["O", 0.5736, 0.3608, 0.5031], ["O", 0.6108, 0.6536, 0.8278], ["Nd", 0.2726, 0.5327, 0.7307], ["O", 0.009, 0.5915, 0.2958], ["O", 0.6135, 0.9112, 0.5738], ["Al", 0.2517, 0.1744, 0.881], ["O", 0.4341, 0.3656, 0.0631], ["O", 0.4827, 0.2553, 0.2867], ["Al", 0.6913, 0.0799, 0.1455], ["O", 0.7673, 0.7391, 0.6086], ["O", 0.8556, 0.4142, 0.0788], ["O", 0.2045, 0.7112, 0.6486], ["Nd", 0.0983, 0.4571, 0.4553], ["O", 0.6981, 0.2379, 0.13], ["Nd", 0.9527, 0.9306, 0.5549], ["Al", 0.7167, 0.3796, 0.4613], ["O", 0.2626, 0.0198, 0.8484]]}, "structure_after_r2scan": {"lattice_angstrom": [[11.395, -0.162, 0.307], [-0.162, 11.64, -0.029], [0.307, -0.029, 11.444]], "sites_fractional": [["O", 0.3619, 0.7067, 0.8556], ["Al", 0.3779, 0.3764, 0.9205], ["O", 0.6914, 0.4364, 0.7327], ["O", 0.6472, 0.4387, 0.9719], ["Al", 0.6198, 0.5597, 0.3317], ["O", 0.2352, 0.1251, 0.6166], ["Nd", 0.6631, 0.0579, 0.4326], ["Nd", 0.7523, 0.8011, 0.8618], ["Al", 0.2313, 0.9972, 0.6955], ["O", 0.1538, 0.3913, 0.6366], ["O", 0.4531, 0.7102, 0.6354], ["Al", 0.536, 0.4616, 0.0862], ["O", 0.5819, 0.0436, 0.2488], ["Nd", 0.4531, 0.9337, 0.0053], ["O", 0.2096, 0.2125, 0.0199], ["Nd", 0.2727, 0.2947, 0.203], ["Al", 0.3317, 0.7848, 0.5868], ["Al", 0.3112, 0.7071, 0.2989], ["O", 0.3585, 0.7328, 0.4424], ["Nd", 0.2869, 0.6619, 0.03], ["O", 0.3621, 0.0672, 0.1448], ["O", 0.3332, 0.0748, 0.3784], ["O", 0.9169, 0.3564, 0.8075], ["O", 0.7598, 0.5014, 0.3656], ["O", 0.9214, 0.781, 0.2346], ["Nd", 0.9325, 0.1507, 0.8345], ["O", 0.5724, 0.1018, 0.7598], ["O", 0.4111, 0.7708, 0.1894], ["Al", 0.4027, 0.4095, 0.4547], ["O", 0.0061, 0.9311, 0.3662], ["O", 0.0028, 0.1806, 0.6316], ["Al", 0.0257, 0.751, 0.3457], ["O", 0.8185, 0.0326, 0.2084], ["O", 0.4967, 0.1018, 0.5603], ["O", 0.6315, 0.0404, 0.0052], ["O", 0.0929, 0.3943, 0.1761], ["O", 0.3776, 0.2874, 0.5471], ["Al", 0.5161, 0.9826, 0.6718], ["Nd", 0.1961, 0.9727, 0.2516], ["O", 0.9859, 0.7381, 0.4972], ["O", 0.9109, 0.5248, 0.6102], ["Al", 0.5465, 0.7131, 0.1302], ["Al", 0.1111, 0.5418, 0.1987], ["O", 0.8007, 0.3183, 0.5737], ["Al", 0.0906, 0.7786, 0.736], ["Al", 0.4426, 0.1016, 0.2628], ["Nd", 0.9157, 0.2708, 0.2258], ["O", 0.2643, 0.385, 0.3795], ["O", 0.0699, 0.606, 0.0664], ["O", 0.481, 0.5942, 0.0593], ["O", 0.3772, 0.2485, 0.837], ["Al", 0.7539, 0.3303, 0.0014], ["O", 0.9619, 0.2217, 0.0254], ["O", 0.0522, 0.017, 0.9821], ["Al", 0.1415, 0.2451, 0.6603], ["Al", 0.8959, 0.6717, 0.6097], ["O", 0.3688, 0.5168, 0.5632], ["O", 0.2459, 0.8756, 0.0582], ["O", 0.6086, 0.6701, 0.4531], ["O", 0.9415, 0.7473, 0.7367], ["Al", 0.4936, 0.7368, 0.779], ["Al", 0.6786, 0.7937, 0.5039], ["O", 0.3552, 0.9264, 0.6382], ["Al", 0.8731, 0.9153, 0.2871], ["Al", 0.6094, 0.5084, 0.8378], ["O", 0.1327, 0.2236, 0.8123], ["O", 0.106, 0.794, 0.8906], ["O", 0.7944, 0.9982, 0.8104], ["O", 0.6546, 0.6616, 0.2162], ["Nd", 0.844, 0.6049, 0.1703], ["O", 0.0911, 0.1396, 0.2139], ["Nd", 0.0515, 0.4052, 0.9488], ["O", 0.9846, 0.3035, 0.4135], ["Al", 0.6765, 0.0869, 0.8632], ["Al", 0.8393, 0.4148, 0.6951], ["O", 0.7455, 0.2198, 0.8943], ["Nd", 0.5304, 0.2909, 0.6783], ["O", 0.7244, 0.2626, 0.3546], ["O", 0.0757, 0.5772, 0.8339], ["O", 0.178, 0.7839, 0.31], ["Al", 0.619, 0.2958, 0.2518], ["O", 0.5295, 0.8842, 0.7986], ["Al", 0.4608, 0.6265, 0.4963], ["Al", 0.0134, 0.6712, 0.9366], ["O", 0.8433, 0.09, 0.4945], ["Al", 0.1614, 0.9224, 0.9481], ["O", 0.4662, 0.4545, 0.8142], ["Al", 0.9106, 0.2208, 0.5229], ["O", 0.4652, 0.5352, 0.3644], ["O", 0.2552, 0.5839, 0.224], ["O", 0.8666, 0.6916, 0.9795], ["O", 0.2548, 0.4628, 0.9329], ["Al", 0.0779, 0.1395, 0.0636], ["O", 0.7656, 0.882, 0.4019], ["O", 0.6104, 0.4386, 0.212], ["Al", 0.3598, 0.1442, 0.5136], ["O", 0.6007, 0.8097, 0.025], ["O", 0.0974, 0.9252, 0.6861], ["O", 0.5732, 0.3882, 0.4954], ["O", 0.6154, 0.6572, 0.8174], ["Nd", 0.2669, 0.543, 0.7378], ["O", 0.0184, 0.5923, 0.3117], ["O", 0.6005, 0.91, 0.562], ["Al", 0.2531, 0.1703, 0.8799], ["O", 0.4227, 0.361, 0.0635], ["O", 0.4741, 0.2479, 0.2833], ["Al", 0.6929, 0.0767, 0.1376], ["O", 0.7744, 0.7634, 0.6121], ["O", 0.8607, 0.4156, 0.0769], ["O", 0.2049, 0.7187, 0.6516], ["Nd", 0.0935, 0.459, 0.4655], ["O", 0.7033, 0.2343, 0.1288], ["Nd", 0.9277, 0.9272, 0.5621], ["Al", 0.7227, 0.3829, 0.4568], ["O", 0.2578, 0.0163, 0.8494]]}, "run_times": ["r²SCAN and HSE06 on the channel in our DFT code, 2 runs (3 to 12 atoms): 22 to 28 s each on 16 vCPUs (AMD EPYC, Intel Xeon).", "melt and quench of the film with PET-MAD, 16 runs (137 atoms): 819 to 2,213 s each on 4 vCPUs (AMD EPYC, Intel Xeon).", "relaxation of the sheet on the film with PET-MAD and D3, 16 runs (173 atoms): 257 to 993 s each on 4 vCPUs (AMD EPYC, Intel Xeon).", "r²SCAN+rVV10 relaxation of the stack in our DFT code, 16 runs (173 atoms): 75 to 126 s each on 16 vCPUs (AMD EPYC, Intel Xeon).", "melt, quench and vibrations of the glass with PET-MAD, on its energy's gradient, 6 runs (115 atoms): 2,290 to 3,091 s each on 4 vCPUs (Intel Xeon).", "r²SCAN relaxation of the glass in our DFT code, 6 runs (115 atoms): 107 to 1,157 s each on 16 vCPUs (AMD EPYC, Intel Xeon).", "levels of the glass in our DFT code, once with HSE06 and twice with dielectric-dependent PBE0, 6 runs (115 atoms): 227 to 377 s each on 16 vCPUs (AMD EPYC, Intel Xeon)."]}